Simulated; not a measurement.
{"formula": "Nb4MoRh5", "space_group": "Pmmm", "property": "electric field gradients and quadrupole couplings", "method": {"name": "r²SCAN", "program": "dft", "known_error": "In our tests on 74 crystals, 83 quadrupole couplings of various elements lay typically 10% from the measured ones, and within 25% four times in five, though small ones can be far off."}, "notes": ["The gradients are for atoms at rest. Vzz is the tensor's principal value of largest size. A coupling is the size of eQVzz/h, for the isotope's tabulated quadrupole moment Q (Stone, IAEA, INDC(NDS)-0833, 2021). A site's number counts its element's sites in the structure's order."], "caution": "Some of these results are doubtful; see the notes after them.", "structure": {"cell": {"a": 2.817, "b": 3.861, "c": 14.16}, "sites": [["Nb", "2q", 0, 0, 0.1937], ["Nb", "2q", 0, 0, 0.3983], ["Mo", "1a", 0, 0, 0], ["Rh", "1h", 0.5, 0.5, 0.5], ["Rh", "2t", 0.5, 0.5, 0.0961], ["Rh", "2t", 0.5, 0.5, 0.2979]], "relaxed_in": "r²SCAN", "starting_structure": "a calculated one from the Alexandria database"}, "values": {"sites": {"Nb1": {"Vzz_1e21_V_per_m2": -1.22, "asymmetry": 0.79, "Vzz_axis": "along b", "isotope": "93Nb", "quadrupole_coupling_size_MHz": 9.44, "highest_NQR_line_MHz": 1.49}, "Nb2": {"Vzz_1e21_V_per_m2": -1.52, "asymmetry": 0.06, "Vzz_axis": "along b", "isotope": "93Nb", "quadrupole_coupling_size_MHz": 11.8, "highest_NQR_line_MHz": 1.96}, "Mo": {"Vzz_1e21_V_per_m2": 0.91, "asymmetry": 0.87, "isotope": "95Mo", "quadrupole_coupling_size_MHz": 0.486, "highest_NQR_line_MHz": 0.131}, "Rh1": {"Vzz_1e21_V_per_m2": 4.21, "asymmetry": 0.36}, "Rh2": {"Vzz_1e21_V_per_m2": -1.15, "asymmetry": 0.11}, "Rh3": {"Vzz_1e21_V_per_m2": 3.75, "asymmetry": 0.69}}}, "ground_state": {"method": "r²SCAN", "program": "dft", "energy_above_hull_meV_per_atom": 44, "magnetic_order": "none"}, "notes_on_the_results": {"notes": ["By Löwdin's projections, Nb1's d orbitals hold 4.23 electrons, and dxy + dx²−y² − (dxz + dyz)/2 − dz² is +0.17, with z along the axis of Vzz; Nb2's d orbitals hold 4.22 electrons, and dxy + dx²−y² − (dxz + dyz)/2 − dz² is +0.17, with z along the axis of Vzz. These counts move charge from anions to cations, so they compare only between sites with like neighbours, and to about 0.03 electron. A positive imbalance makes Vzz more positive, but uneven p orbitals, which aren't counted, often outweigh it.", "At Mo, Rh1, Rh2 and Rh3, a coarser mesh of k-points may change the gradient by up to a quarter, or by 0.04 × 10²¹ V/m² where it is small.", "Where the asymmetry is near 1, Vzz's sign and axis say little."]}, "run_times": {"this_property": ["r²SCAN single point with electric field gradients, 2 runs (10 atoms): 18 s (1,224 k-points) and 28 s (2,520 k-points) on 16 vCPUs (AMD EPYC).", "r²SCAN single point (10 atoms, 594 k-points): 35 s on 4 vCPUs (AMD EPYC).", "Together these used 15 vCPU-minutes."]}}